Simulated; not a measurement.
{"formula": "NaAgCrCl6", "space_group": "C2", "property": "magnetic ground state among collinear orders", "method": {"name": "r²SCAN+U (U = 1 eV on Cr)", "program": "dft", "known_error": "On oxides and halides with a U in our tests, it told rightly whether a magnet has a net moment or is an antiferromagnet in 158 of 184, missed measured ordered moments by 0.3 μB on average, and gave an order to 10 of 11 that really have none. Its competing phases and elements may have used any of our builds. Put on one zero, their energies agreed within 0.13 meV per atom in nine of ten, but about one magnetic run in fifty ended in another state."}, "notes": ["The moments are spins alone, and a site's is that within a sphere whose radius is about 0.4 of its atom's shortest bond.", "A label such as Cl3 counts that element's sites, in the structure's order."], "caution": "Some of these results are doubtful; see the notes after them.", "structure": {"cell": {"a": 6.636, "b": 10.758, "c": 6.085, "beta": 93.45}, "sites": [["Na", "2a", 0, 0, 0], ["Ag", "2b", 0, 0.6672, 0.5], ["Cr", "2b", 0, 0.3293, 0.5], ["Cl", "4c", 0.1357, 0.4918, 0.7333], ["Cl", "4c", 0.1494, 0.1853, 0.74], ["Cl", "4c", 0.2042, 0.8294, 0.7052]], "relaxed_in": "r²SCAN+U (U = 1 eV on Cr)", "starting_structure": "a calculated one from the Alexandria database"}, "values": {"magnetic_order": "antiferromagnetic", "kind_of_order_is_decided_in_this_method": true, "net_moment_μB_per_formula_unit": 0.0, "site_moments_μB": {"Ag": [0.38, -0.38], "Cr": [2.7, -2.7], "Cl3": [0.13, -0.13], "Cl1": [0.1, -0.1]}, "list_of_orders_from_another_structure_or_filling": [{"order": "parallel spins on Cr with Ag opposed", "energy_meV_per_magnetic_atom": 0}, {"order": "spins opposed in all of the Cr–Cr pairs at 5.98 Å and none at 6.42 Å", "energy_meV_per_magnetic_atom": 31}, {"order": "spins opposed in all of the Cr–Cr pairs at 5.98 Å and 2/3 at 6.42 Å", "energy_meV_per_magnetic_atom": 31}, {"order": "the ground state's order (spins opposed in half of the Cr–Cr pairs at 5.98 Å and 2/3 at 6.42 Å)", "energy_meV_per_magnetic_atom": 32}]}, "ground_state": {"method": "r²SCAN+U", "program": "dft", "energy_above_hull_meV_per_atom": 32}, "notes_on_the_results": {"notes": ["By their coarse meshes of k-points, the list's energies can be several meV off.", "The runs in the list of orders had another structure, spin state or filling of the orbitals than the ground state, so their energies don't measure the coupling of its spins.", "The crystal's relaxation began in space group P312 with 9 atoms in the primitive cell, and didn't keep that symmetry.", "Spins are opposed in half of the Cr–Cr pairs at 6.08 Å and in all at 6.32 Å.", "This is the lowest state found from 14 collinear starts. The list's distances and energies, per Cr, are from rougher runs with fewer k-points, on the structure to which parallel spins first relaxed. With the two compared states relaxed and with the full k-points, this state lies 4.6 meV per Cr below the state whose large Cr spins are parallel. The list leaves out further states, from +38 up.", "This order ends lower than in the list, after a relaxation that strains the crystal by up to 5.5% and shifts atoms by up to 0.15 Å.", "Parallel spins gain 93 meV per Cr on leaving the crystal's symmetry, under which the electrons share a degenerate level's orbitals equally. That comes from filling some of those orbitals rather than others, together with the distortion, and mostly from the filling if the atoms hardly move. The comparison of the orders allows for it.", "A run that starts from free atoms' orbitals, with high parallel spins, ends instead in a metal. That lies 6 meV per atom above the lowest state that a search of the orbitals finds, with both on a starting guess that a learned potential had relaxed and DFT hadn't.", "The crystal has moments on Ag, which has no U, and in our tests on such compounds the gap in r²SCAN+U was typically a third of HSE06's."]}}